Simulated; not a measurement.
{"formula": "In2S3", "space_group": "I4_1md", "property": "dielectric response", "method": {"name": "r²SCAN perturbation theory for the field, and r²SCAN+rVV10 finite displacements for the vibrations, at 0 K", "program": "dft", "known_error": "In our tests against measurements, in r²SCAN, electronic permittivities of main-group and closed-shell compounds were typically 4% too high (65 crystals), and static ones under 20 were 4% off (85, mostly measured at room temperature)."}, "notes": ["The indices and the reflectance, at normal incidence, hold well below the gap and above the vibrations, and the polarisability is by Clausius and Mossotti's relation. A single permittivity is a mean over directions, and the single index and the reflectance follow from the mean electronic permittivity. The principal indices are listed lowest first, and the birefringence is their spread.", "Tensors have x along a and y in the plane of a and b, and a Born tensor is that of the atom at its site's listed position, with a row for each direction of the field. An element's sites are numbered in the structure's order.", "The listed frequencies are harmonic, at Γ and transverse, with each degenerate set given once. Stability away from Γ wasn't calculated.", "The static permittivity is for a cell that keeps its shape, so it leaves out any part from a piezoelectric strain.", "The remaining notes are on the crystal's structure and ground state.", "The gap in r²SCAN+rVV10 is typically 20 to 30% too narrow, by our tests."], "structure": {"cell": {"a": 7.224, "c": 11.431}, "sites": [["In", "8b", 0, 0.2365, 0], ["S", "4a", 0, 0, 0.621], ["S", "8b", 0, 0.2473, 0.216]], "relaxed_in": "r²SCAN+rVV10", "starting_structure": "a calculated one from the Alexandria database"}, "values": {"static_permittivity": 7.41, "electronic_permittivity": 4.44, "ionic_permittivity": 2.97, "refractive_index": 2.11, "principal_refractive_indices": [2.085, 2.118, 2.118], "birefringence": 0.033, "reflectance_below_the_gap": 0.127, "electronic_polarisability_Å3_per_formula_unit": 19.0, "static_permittivity_tensor": [[7.88, 0, 0], [0, 7.88, 0], [0, 0, 6.46]], "electronic_permittivity_tensor": [[4.49, 0, 0], [0, 4.49, 0], [0, 0, 4.35]], "born_charges_e": [{"site": "In", "mean": 2.55, "tensor": [[1.78, 0, 0], [0, 3.43, 0.32], [0, 0.82, 2.45]]}, {"site": "S1", "mean": -1.57, "tensor": [[-2.77, 0, 0], [0, -0.73, 0], [0, 0, -1.2]]}, {"site": "S2", "mean": -1.77, "tensor": [[-1.92, 0, 0], [0, -1.54, -0.68], [0, -0.6, -1.85]]}], "infrared_active_frequencies_cm-1": [42, 65, 94, 123, 242, 276, 277, 300, 305, 329, 347], "permittivity_that_each_adds": [0.15, 0.7, 0.0, 0.26, 1.08, 0.08, 0.1, 0.32, 0.04, 0.04, 0.2], "other_optical_frequencies_cm-1": [33, 77, 87, 167, 227, 252, 294, 304, 359], "highest_polar_longitudinal_frequency_cm-1": 365}, "measured": ["Measured on In2S3 (β, I41/amd): electronic permittivity 6.5 (300 K, n-type).", "Measured on In2S3 (I41/amd): electronic permittivity 6.5.", "Measured on In2S3 (beta, I41/amd): highest zone-centre phonon 368 cm⁻¹ (300 K, Raman).", "Measured on In2S3 (tetragonal defect spinel, I41/amd): highest zone-centre phonon 367 cm⁻¹ (Raman scattering).", "Measured on In2S3 (γ, P-3m1): refractive index 3.06 (300 K, As-doped).", "Measured on In2S3 (I41/amd): static permittivity 13.5."], "ground_state": {"method": "r²SCAN+rVV10", "program": "dft", "energy_above_hull_meV_per_atom": 108, "magnetic_order": "none"}, "notes_on_the_results": {"notes": ["Of the 2.97 that the ions add to the mean permittivity, 1.08 comes from the vibration at 242 cm⁻¹ (kinetic energy 78% S and 22% In), 0.70 from that at 65 cm⁻¹ (71% S and 29% In) and 0.32 from that at 300 cm⁻¹ (87% S and 13% In). The lowest vibration that adds 0.1 or more is at 42 cm⁻¹ (80% In and 20% S), and adds 0.15. The polar vibrations' mean frequency, weighted by what each adds and taken over inverse squares, is 101 cm⁻¹.", "The lowest optical vibration's kinetic energy is 83% In and 17% S, and the highest one's 87% S and 13% In.", "The remaining notes are on the crystal's structure and ground state.", "The crystal lies 108 meV per atom above another structure of this formula, a measured one (COD 4000813) in space group I4_1/amd."]}, "run_times": {"this_property": ["r²SCAN+rVV10 finite-difference Γ-point phonons with their ground state (10 atoms, 75 k-points): 1.7 min on 16 vCPUs (Intel Xeon).", "r²SCAN DFPT permittivity and Born charges with their ground state (10 atoms, 75 k-points, further k-points of its own for the field's response): 14 s on 16 vCPUs (Intel Xeon).", "Together these used 31 vCPU-minutes."]}}